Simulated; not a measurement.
{"formula": "C10H17N3PbS2", "space_group": "P-1", "property": "Bader charges", "method": {"name": "r²SCAN+rVV10, with Bader's analysis of the density", "program": "our DFT code", "known_error": "In our tests on over 100 crystals, our DFT code's and VASP's mean charges of an element differed by 0.01 e in the median, and by about 0.3 e at most, in perchlorates, where our DFT code's match a calculation with all the electrons."}, "notes": ["Sites are numbered by element in the order of the structure's list, and are given only where an element's atoms differ by 0.05 e or more.", "A Bader charge is not an oxidation state: in a salt it's usually smaller, and in an alloy it also counts how the atoms share the space.", "Our own script averages the atoms' charges, and gives any maximum of the density on a bond between two like atoms of a non-metal or metalloid to those atoms.", "The values leave out spin–orbit coupling.", "The remaining notes are on the crystal's structure and ground state.", "The gap in r²SCAN+rVV10 is typically 20 to 30% too narrow, by our tests.", "With spin–orbit coupling a gap in r²SCAN+rVV10 is usually too narrow, so it needn't be nearer the real one than the gap without."], "structure": {"cell": {"a": 7.243, "b": 10.123, "c": 10.185, "alpha": 59.26, "beta": 88.19, "gamma": 85.33}, "sites": [["N", "2i", 0.0686, 0.1144, 0.1752], ["N", "2i", 0.2247, 0.3756, 0.163], ["N", "2i", 0.4196, 0.3087, 0.4342], ["H", "2i", 0.0239, 0.2725, 0.9362], ["H", "2i", 0.0582, 0.927, 0.7856], ["H", "2i", 0.083, 0.6753, 0.937], ["H", "2i", 0.101, 0.2248, 0.6729], ["H", "2i", 0.1021, 0.4185, 0.1838], ["H", "2i", 0.1427, 0.0428, 0.1475], ["H", "2i", 0.1896, 0.4781, 0.9222], ["H", "2i", 0.1981, 0.4213, 0.7243], ["H", "2i", 0.3357, 0.306, 0.0156], ["H", "2i", 0.254, 0.5161, 0.3246], ["H", "2i", 0.3629, 0.5828, 0.0599], ["H", "2i", 0.2947, 0.792, 0.0686], ["H", "2i", 0.3814, 0.3005, 0.5346], ["H", "2i", 0.3774, 0.853, 0.262], ["H", "2i", 0.4418, 0.7246, 0.5585], ["H", "2i", 0.5047, 0.4072, 0.1463], ["H", "2i", 0.4931, 0.5412, 0.2963], ["Pb", "2i", 0.2481, 0.1092, 0.3991], ["C", "2i", 0.0436, 0.2711, 0.0432], ["C", "2i", 0.0558, 0.6139, 0.5308], ["C", "2i", 0.0553, 0.3453, 0.5968], ["C", "2i", 0.1108, 0.4565, 0.6254], ["C", "2i", 0.2067, 0.3638, 0.0267], ["C", "2i", 0.3765, 0.4647, 0.1584], ["C", "2i", 0.3852, 0.4668, 0.3059], ["C", "2i", 0.3853, 0.8836, 0.0376], ["C", "2i", 0.4522, 0.9633, 0.8875], ["C", "2i", 0.4326, 0.9181, 0.1473], ["S", "2i", 0.1179, 0.7494, 0.5777], ["S", "2i", 0.3964, 0.9097, 0.7552]], "relaxed_in": "r²SCAN+rVV10", "starting_structure": "a measured one from the Crystallography Open Database"}, "values": {"mean_charges_e": {"N": -1.14, "H": 0.14, "Pb": 1.17, "C": 0.08, "S": -0.46}, "charges_of_unlike_sites_e": {"H1": 0.01, "H2": 0.42, "H3": 0.03, "H4": 0.04, "H5": 0.39, "H6": 0.39, "H7": 0.01, "H8": 0.03, "H9": 0.04, "H10": 0.04, "H11": 0.02, "H12": 0.03, "H13": 0.39, "H14": 0.04, "H15": 0.42, "H16": 0.05, "H17": 0.01, "C1": 0.35, "C2": -0.16, "C3": -0.06, "C4": -0.06, "C5": 0.33, "C6": 0.33, "C7": 0.35, "C8": -0.05, "C9": -0.16, "C10": -0.07}, "mean_basin_volumes_Å3": {"N": 12.7, "H": 5.6, "Pb": 24.7, "C": 9.7, "S": 28.6}}, "ground_state": {"method": "r²SCAN+rVV10", "program": "our DFT code", "energy_above_hull_meV_per_atom": 140, "magnetic_order": "none"}, "notes_on_the_results": {"notes": ["The basins leave out 2% of the cell, where the density is under 0.001 electrons per bohr³.", "The remaining notes are on the crystal's structure and ground state.", "Its volume ends 5% smaller than in the measured structure from which it began. The calculation leaves out thermal and zero-point expansion."]}, "run_times": {"this_property": ["Our DFT code, r²SCAN+rVV10 single point with Bader charges (66 atoms, 72 k-points): 35 s on 16 vCPUs (AMD EPYC)."]}}